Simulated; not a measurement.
{"formula": "MgCN2", "space_group": "P6_3/mmc", "property": "point defect", "of": {"defect": "Mg vacancy"}, "method": {"name": "HSE06 supercell at one k-point, with the atoms held where r²SCAN left them after a search in PBEsol, and corrected for its size", "program": "VASP 6.6.1, with our DFT code for the band gap and the permittivities, and pydefect 0.10.1 for the correction", "known_error": "This sort of defect wasn't checked systematically, but donors' levels deeper than 0.1 eV were 0.3 eV from measured ones on average, and anion vacancies' 0.5 eV; it binds localised holes less deeply than our study in r²SCAN, by up to 2 eV in the widest gaps."}, "notes": ["Charges from +2 to −2 were calculated, in a supercell of 72 atoms whose images lie 9.8 Å apart. There, at one mean-value k-point, away from Γ, VASP relaxed 28 defect structures with PBEsol, and then, with r²SCAN, the best at each charge that the defect held. A relaxation stops, often at its first step in the second functional, once it is predicted to gain under 4 meV more in the first or 8 meV in the second, and that gain is counted. One that runs out of steps may have up to 50 meV left. The size correction (after Kumagai and Oba) uses a static permittivity of 6.0 to 12.1 by axis.", "At a charge of 0 or above, the vacancy's holes can bond the anions around it in many ways. So further starting structures brought those anions together, or moved one towards the empty site. The most promising new structures, if any, were also relaxed in r²SCAN, and count where it finds them clearly lower. A still lower one isn't ruled out.", "The remaining notes are on the crystal's structure and ground state.", "The gap in r²SCAN is typically 20 to 30% too narrow, by our tests."], "caution": "Some of these results are doubtful; see the notes after them.", "values": {"host_band_gap_eV": 4.97, "stable_charges": [0, -1, -2], "further_charges_may_be_stable": true, "transition_levels": [{"charges": "0/-1", "above_valence_band_eV": 0.49, "below_conduction_band_eV": 4.48}, {"charges": "-1/-2", "above_valence_band_eV": 0.94, "below_conduction_band_eV": 4.03}]}, "structure": {"cell": {"a": 3.263, "c": 9.421}, "sites": [["Mg", "2a", 0, 0, 0], ["C", "2c", "1/3", "2/3", 0.25], ["N", "4f", "1/3", "2/3", 0.1202]], "relaxed_in": "r²SCAN", "starting_structure": "a calculated one from the Alexandria database"}, "ground_state": {"method": "r²SCAN", "program": "our DFT code", "energy_above_hull_meV_per_atom": 0, "magnetic_order": "none"}, "notes_on_the_results": {"notes": ["VASP then ran HSE06 on two of the defect's structures and on the perfect cell, with the atoms held. Those are the states that were stable in r²SCAN or might become so. The valence-band top is the perfect cell's highest level, moved by r²SCAN's step from its k-point to the true top, and the gap of 5.0 eV is HSE06's by our DFT code.", "A hybrid can put a charge's structures and spins in another order than r²SCAN does, and tends to favour bonds between anions. So any other one that r²SCAN had relaxed was to be repeated too, if by r²SCAN's differences of energy it would come within 0.2 eV of being stable in HSE06, within 0.5 eV at a charge that HSE06 hadn't yet run, or within 0.8 eV where it has more such bonds than r²SCAN's choice. That added four runs, at a charge of +2, +1 and 0. By those, the charge of 0 comes out stable too. Two further states at a charge of +1 were left out, since r²SCAN holds their carriers only loosely. One of them may be stable all the same.", "As the Fermi level rises through the gap, the defect's charge goes from 0 to −1, then −2. (0/−1) lies 0.49 eV above the valence-band top and 4.48 eV below the conduction-band bottom. (−1/−2) lies 0.94 eV above the valence-band top and 4.03 eV below the conduction-band bottom. No positive state was found to be stable in the gap.", "Counting from the valence-band top, the study from r²SCAN's energies, in the same gap, has (0/−1) not settled; (−1/−2) at 1.70 eV. That study's energy at a charge of −1 isn't plain r²SCAN's, whose self-interaction tends to spread a carrier. The trapped hole's energy is taken from its orbital, as calculated in the same structure without that carrier.", "At a charge of −2, its 6 nearest N (at first 2.20 Å away) move about 0.25 Å outwards. At a charge of −1, with one unpaired electron and 49% of the atoms' spin on two N, its 6 nearest N (at first 2.20 Å away) move about 0.2 Å outwards. At a charge of 0, its 6 nearest N (at first 2.20 Å away) move by up to 0.4 Å outwards and 0.3 Å inwards, and two N have formed a bond of 1.48 Å.", "At a charge of −1 a carrier has a wide orbital, which in so small a cell gains up to 0.17 eV too much by exchange with itself, so it may be bound that much less. With self-interaction taken out, the study in r²SCAN traps a hole 1.70 eV from the valence-band top, at a charge of −1. Methods can differ by half an eV or more on such a carrier, even on one structure.", "These further numbers aren't settled. Another state at a charge of 0 isn't counted, since a carrier is held only weakly or loosely, and a distortion that wasn't calculated might trap it. If it is counted, then by HSE06's own states, at 0, −1 and −2, (0/−1) lies 0.57 eV above the valence-band top. The energy of so spread a hole depends on the cell. At its one k-point, the perfect crystal's highest filled level lies 0.19 eV below the valence-band top, and the hole gains up to 0.17 eV by exchange with itself.", "HSE06 often makes so wide a gap too narrow, by a few tenths of an eV or, in the widest, by over 2 eV, so levels may lie further from one edge or both than is given, and one just inside the true gap may be missed.", "Another form of this crystal is 1 meV per atom lower, so this one may be unstable to a distortion that this supercell can't hold."]}, "run_times": {"this_property": ["Our DFT code, r²SCAN single point (8 atoms, 147 k-points): 5 s on 4 vCPUs (AMD EPYC).", "Our DFT code, HSE06 single point (8 atoms, 72 k-points): 5 s on 16 vCPUs (Intel Xeon).", "Our DFT code, r²SCAN single point with band energies (8 atoms, 243 k-points, bands at 4 k-points): 3 s on 4 vCPUs (AMD EPYC).", "Our DFT code, r²SCAN DFPT Γ-point phonons, permittivity and Born charges with their ground state (8 atoms, 147 k-points, further k-points of its own for the field's response): 25 s on 4 vCPUs (AMD EPYC).", "pydefect, finite-size charge corrections, 34 runs: 2 to 5 s each on 4 vCPUs (AMD EPYC), summing to 94 s.", "Its runs, timed or not, include those on the perfect crystal, and the semilocal search for the defect's structures."]}}